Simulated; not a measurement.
{"case": "Y in place of Ti at the interface of Ti₅Si₃(10-11) on Si(001)", "method": "The results below are calculated by density functional theory, and not measured. Each follows the name of its functional. The learned potential PET-MAD relaxed 234 starting structures. From its lowest, undistorted sites and displacements of the best, r²SCAN in our DFT code (PAW, 500 eV, Gaussian smearing of 0.1 eV) relaxed 19 to 0.02 eV/Å on a shifted 3×3 k-mesh, and gave the listed sites' values on 6×6. The slab has a dipole correction. Its two ends are held, at the distance that PET-MAD's relaxation or else the clean cell gave, unless r²SCAN's stress across it was over 0.3 GPa and so reset that. HSE06, also in our DFT code, ran on the whole cell at r²SCAN's structures. Its value is its difference from r²SCAN on 4×4, added to r²SCAN's. Taking that on 3×3 instead moves the energies and shifts that are given by up to 0.01 eV. For 2 of HSE06's sites our DFT code warned that a state with a gap or unpaired electrons might lie lower, which wasn't pursued. Band edges are the bulk crystal's in the same functional, placed in the cell by the potential at its atoms. For the lower density, only each region's lowest site, and any undistorted rival of a distorted one, were relaxed again by r²SCAN in a wider cell, with spin where they had it and values on 3×3. The meshes leave a change of under about 0.03 eV between the densities unresolved. A site has spin only where a moment is given. Nothing has spin–orbit coupling.", "check_against_measurements": "This method failed its check against measurements: r²SCAN missed 14 segregation and partition energies at silicides and germanides by 0.46 eV (root mean square), against 0.28 eV for guessing zero, though nearly all of those rest on one study each and about half weren't at equilibrium. Its shifts at the lowest site missed 22 measured changes in the effective barrier, mostly at unknown densities of dopant, by 0.26 eV, against 0.29 eV for guessing no change, and had the right sign for only 11 of the 15 that were 0.1 eV or more. No measurement tested the segregation energy from the semiconductor's interior, which site is lowest, the barriers themselves, or any value in HSE06 or at the lower density.", "numerical_checks": "In 24 cases at contacts, r²SCAN single points in VASP came within 0.08 eV of our DFT code's for one segregation energy each and any shift, and a finer k-mesh moved those by up to 0.04 eV. A longer search found no lower site for that energy but for a form of Se in Si that only a dense sheet can take. A slab thinner by a fifth moved four dopants' energies at one contact by up to 0.07 eV from the semiconductor's interior and 0.13 eV from the metal's.", "limits": "This is one ordered interface at 0 K, with one dopant atom in each cell. It has no steps, dislocations, vacancies, clusters or second phases, which can dominate a real sample, and nothing tests whether so much of the dopant would dissolve.", "interface": "Calculated figures here are r²SCAN's, unless another method is named. Ti₅Si₃ (Mn₅Si₃ type, space group P6_3/mcm, with a = 7.45 and c = 5.11 Å before straining) is laid with its (10-11) face on Si(001), and its [1 0 −1 −2] direction along the semiconductor's [1 1 0]. The semiconductor has r²SCAN's own lattice, and the contact is strained to fit it, by −6.4% along that direction and +3.4% across it. That leaves it under a mean compression of 4.1 GPa, which a relaxed film lacks. That stress raises a dopant's energy inside the contact by about 0.13 eV for each 5 Å³ that it adds, and does the opposite for one that shrinks the crystal. This orientation was picked because it fits a small cell, and needn't be the one in which a real film grows. The Si ends in a plane of 4 Si. The next plane has 2 Si and 2 Ti, and the one over it 1 Si. At the interface, 3 Si and 1 Ti lie off the contact's own sites, and are counted with it. The bonds from the semiconductor to the contact, up to 1.2 times the sum of the covalent radii, are 17 Si–Ti of 2.58 to 3.21 Å and 6 Si–Si of 2.39 to 2.49 Å. The slab has 29 Å of the semiconductor under 17 Å of the contact. The contact's far face is held on the strained crystal's sites, and is bare. The clean slab is calculated without spin, though r²SCAN would give the contact moments of up to 0.5 μB an atom. Hydrogen closes every bond of the semiconductor's far face. The learned potential PET-MAD searched over where each crystal ends and how the two lie, with single atoms of Ti and Si added or removed, and r²SCAN relaxed 10 of its lowest structures. The lowest of those was taken. Short anneals with that potential then found no lower arrangement of the same atoms. The search may have missed a lower structure, and kept only abrupt ones, so any mixing or further reaction of the two crystals is left out. The structure wasn't compared with a measured one.", "definitions": "The segregation energy is that of the cell with Y on the lowest site found at the interface, less that with it on the lowest found in one side's interior, both in place of Ti. It is negative where the dopant prefers the interface, which reaches from about 3.8 Å under the boundary to 3.6 Å over it. The boundary is the height at which Si, below, meets Ti₅Si₃. The energies in sites count from that lowest site at the interface. Every cell is neutral and has one dopant, so in an interior too the dopants form a sheet. Its carriers can pass to the other side, 1 to 2 nm away, so that reference isn't a bulk crystal's at a set Fermi level. The shift is the doped cell's barrier for electrons less the clean cell's, from the electrostatic potential at the deep atoms of each side, so that it includes any band bending in the first 1 to 2 nm. The barrier for holes changes by as much the other way. A barrier lies between the Fermi level and a band edge of bulk Si, and is negative where the Fermi level is in that band. Y was also tried in place of Si or as an interstitial, with DFT only where the potential put that near the lowest. Sites that replace different atoms are compared at the chemical potentials that the crystals Si and Ti₅Si₃ set.", "warnings": ["Some of these results are doubtful; see the notes after them."], "dopant_density_in_1e14_per_cm2": 1.69, "segregation_energy_eV": {"from the interior of Ti₅Si₃": {"r2SCAN": -1.35, "HSE06": -1.4}}, "electron_barrier_shift_eV": {"r2SCAN": -0.05, "HSE06": -0.05}, "lowest_site_at_the_interface": {"relaxed_in": "r2SCAN", "place": "the first atomic layer of Ti₅Si₃", "sort": "in place of Ti", "height_over_the_boundary_A": 0.4, "neighbours": "10 Si at 2.78 to 3.57 Å and 6 Ti at 3.05 to 3.95 Å", "replaces_atom": 99}, "barriers_eV": {"r2SCAN": {"clean": {"for electrons": 0.11, "for holes": 0.67}, "doped": {"for electrons": 0.06, "for holes": 0.72}}, "HSE06": {"clean": {"for electrons": 0.19, "for holes": 0.96}, "doped": {"for electrons": 0.14, "for holes": 1.01}}}, "at_a_lower_density_in_r2SCAN": {"dopant_density_in_1e14_per_cm2": 0.56, "segregation_energy_eV": {"from the interior of Ti₅Si₃": -1.41}, "electron_barrier_shift_eV": -0.01, "neighbours_at_the_interface": "10 Si at 2.81 to 3.47 Å and 6 Ti at 3.06 to 3.94 Å"}, "over_all_sorts_of_site_in_r2SCAN": {"lowest_sort": {"at the interface": "in place of Ti", "inside Si": "as an interstitial", "inside Ti₅Si₃": "in place of Ti"}, "segregation_energy_eV": {"from the interior of Si": -4.19, "from the interior of Ti₅Si₃": -1.35}, "electron_barrier_shift_eV": -0.05}, "sites": [{"relaxed_in": "r2SCAN", "place": "the interior of Si", "sort": "as an interstitial", "height_over_the_boundary_A": -15.4, "neighbours": "10 Si at 2.58 to 2.90 Å", "counts_as_the_interface": false, "energy_eV": {"r2SCAN": 4.19}}, {"relaxed_in": "r2SCAN", "place": "the first atomic layer of Ti₅Si₃", "sort": "in place of Ti", "height_over_the_boundary_A": -0.1, "neighbours": "11 Si at 2.76 to 3.17 Å and 4 Ti at 3.09 to 3.98 Å", "replaces_atom": 121, "counts_as_the_interface": true, "energy_eV": {"r2SCAN": 0.29}, "electron_barrier_shift_eV": {"r2SCAN": -0.02}}, {"relaxed_in": "r2SCAN", "place": "the first atomic layer of Ti₅Si₃", "sort": "in place of Ti", "height_over_the_boundary_A": 0.4, "neighbours": "10 Si at 2.78 to 3.57 Å and 6 Ti at 3.05 to 3.95 Å", "replaces_atom": 99, "counts_as_the_interface": true, "energy_eV": {"r2SCAN": 0.0, "HSE06": 0.0}, "electron_barrier_shift_eV": {"r2SCAN": -0.05, "HSE06": -0.05}}, {"relaxed_in": "r2SCAN", "place": "the third atomic layer of Ti₅Si₃", "sort": "in place of Ti", "height_over_the_boundary_A": 1.6, "neighbours": "6 Si at 2.71 to 3.02 Å and 7 Ti at 3.06 to 3.73 Å", "replaces_atom": 100, "counts_as_the_interface": true, "energy_eV": {"r2SCAN": 0.88}, "electron_barrier_shift_eV": {"r2SCAN": 0.07}}, {"relaxed_in": "r2SCAN", "place": "the third atomic layer of Ti₅Si₃", "sort": "in place of Ti", "height_over_the_boundary_A": 1.6, "neighbours": "6 Si at 2.74 to 3.05 Å and 7 Ti at 3.18 to 3.74 Å", "replaces_atom": 100, "largest_move_of_another_atom_A": 0.8, "counts_as_the_interface": true, "energy_eV": {"r2SCAN": 0.8}, "electron_barrier_shift_eV": {"r2SCAN": 0.08}}, {"relaxed_in": "r2SCAN", "place": "the interior of Ti₅Si₃", "sort": "in place of Ti", "height_over_the_boundary_A": 7.9, "neighbours": "5 Si at 2.67 to 3.01 Å and 11 Ti at 3.03 to 3.91 Å", "replaces_atom": 126, "counts_as_the_interface": false, "energy_eV": {"r2SCAN": 1.35, "HSE06": 1.4}}, {"relaxed_in": "r2SCAN", "place": "the interior of Ti₅Si₃", "sort": "in place of Ti", "height_over_the_boundary_A": 8.0, "neighbours": "5 Si at 2.69 to 2.98 Å and 11 Ti at 3.02 to 3.91 Å", "replaces_atom": 128, "counts_as_the_interface": false, "energy_eV": {"r2SCAN": 1.38}}], "change_in_an_electrons_potential_energy": {"about": "In r²SCAN, with the dopant on that lowest site: the median over the other atoms in slices of 4 Å, against the deep atoms of Si.", "height_over_the_boundary_A": [-29, -26, -22, -18, -14, -10, -6, -2, 2, 6, 10, 14, 17], "eV": [0.0, 0.0, 0.0, 0.0, 0.0, 0.0, 0.0, 0.05, 0.08, 0.05, 0.05, 0.05, 0.05]}, "structures": {"about": "Cartesian positions in Å, both relaxed in r²SCAN. The doped one has the lowest site at the interface, and began from PET-MAD's relaxed structure. Atoms count from 1.", "cell": [[-7.6993, 0.0, 0.0], [-3.8496, -7.6993, 0.0], [0.0, 0.0, 60.6858]], "boundary_z": 36.78, "held_atoms": [1, 2, 9, 10, 17, 18, 25, 26, 33, 34, 35, 36, 37, 38, 39, 40, 152, 154, 155, 156, 158, 159, 161, 163, 165, 166], "clean": ["Si -7.370 -7.690 7.873", "Si -7.718 -5.765 9.159", "Si -1.939 -1.915 10.518", "Si -5.753 -7.689 11.878", "Si -7.678 -3.839 13.238", "Si -7.681 -1.914 14.599", "Si -5.756 -5.763 15.960", "Si -5.756 -3.838 17.322", "Si -11.220 -7.690 7.873", "Si -3.869 -5.765 9.159", "Si -5.789 -1.915 10.518", "Si -9.603 -7.689 11.878", "Si -3.828 -3.839 13.238", "Si -3.831 -1.914 14.599", "Si -9.606 -5.763 15.961", "Si -9.606 -3.838 17.322", "Si -3.521 -3.840 7.874", "Si -3.868 -1.915 9.159", "Si -9.639 -5.764 10.518", "Si -9.603 -3.839 11.878", "Si -7.678 -7.688 13.239", "Si -7.681 -5.763 14.599", "Si -1.906 -1.913 15.960", "Si -5.756 -7.688 17.321", "Si -7.371 -3.841 7.873", "Si -7.718 -1.916 9.159", "Si -5.789 -5.764 10.518", "Si -5.753 -3.839 11.878", "Si -11.527 -7.688 13.239", "Si -3.831 -5.763 14.599", "Si -5.756 -1.914 15.960", "Si -9.606 -7.688 17.321", "H -5.897 -7.689 7.670", "H -7.937 -7.690 6.500", "H -9.746 -7.690 7.671", "H -4.087 -7.690 6.500", "H -4.086 -3.840 6.500", "H -2.047 -3.840 7.672", "H -7.940 -3.840 6.501", "H -5.898 -3.841 7.667", "Si -11.531 -7.687 18.682", "Si -3.832 -5.763 20.044", "Si -5.756 -1.911 21.406", "Si -9.607 -7.686 22.770", "Si -3.833 -3.837 24.127", "Si -3.832 -1.915 25.490", "Si -9.604 -5.758 26.847", "Si -9.605 -3.844 28.222", "Si -3.832 0.004 29.569", "Si -7.681 -7.687 18.682", "Si -7.682 -5.763 20.044", "Si -1.907 -1.912 21.405", "Si -5.757 -7.686 22.766", "Si -7.681 -3.836 24.124", "Si -7.684 -1.913 25.487", "Si -5.759 -5.756 26.855", "Si -5.761 -3.826 28.216", "Si -11.532 -7.679 29.554", "Si -7.681 -3.837 18.683", "Si -7.681 -1.912 20.044", "Si -5.757 -5.762 21.404", "Si -5.757 -3.837 22.764", "Si -11.534 -7.685 24.130", "Si -3.834 -5.759 25.492", "Si -5.760 -1.909 26.847", "Si -9.603 -7.681 28.204", "Si -3.837 -3.831 29.579", "Si -3.831 -3.837 18.683", "Si -3.832 -1.912 20.044", "Si -9.606 -5.763 21.406", "Si -9.607 -3.837 22.765", "Si -7.680 -7.686 24.131", "Si -7.680 -5.757 25.487", "Si -1.907 -1.920 26.852", "Si -5.761 -7.692 28.203", "Si -7.680 -3.838 29.588", "Si -7.665 -5.782 30.936", "Si -1.887 -1.881 32.311", "Si -5.769 -7.688 33.749", "Si -7.726 -3.942 35.062", "Si -5.734 -5.123 37.230", "Si -3.861 -5.765 30.925", "Si -5.767 -1.954 32.287", "Si -9.619 -7.684 33.563", "Si -3.773 -3.798 34.903", "Si -3.862 -1.908 36.315", "Si -3.823 -1.909 30.950", "Si -9.620 -5.745 32.238", "Si -9.561 -3.831 33.591", "Si -7.807 -7.612 35.041", "Si -7.991 -5.769 36.622", "Si -1.600 -2.732 38.166", "Si -7.683 -1.887 30.923", "Si -5.757 -5.772 32.342", "Si -5.783 -3.856 33.695", "Si -11.439 -7.677 35.043", "Si -3.586 -5.655 36.329", "Si -5.710 -2.749 37.580", "Ti -5.923 -0.002 37.319", "Ti -9.838 -5.204 38.620", "Si -4.280 -6.632 38.507", "Ti -6.950 -1.699 39.650", "Ti -6.977 -6.441 39.065", "Ti -3.228 -0.216 41.401", "Ti -7.066 -3.207 42.007", "Ti -2.264 -3.077 40.800", "Ti -5.111 -4.234 39.651", "Ti -6.117 -0.516 42.637", "Ti -3.976 -6.638 40.978", "Ti -8.840 -5.607 41.675", "Ti -3.879 -1.599 38.871", "Si -0.881 -1.214 42.049", "Si -7.761 -4.123 39.729", "Si -4.737 -2.297 41.264", "Si -1.609 -0.748 39.568", "Si -6.208 -5.552 41.608", "Si -9.262 -7.418 39.976", "Ti -3.197 -1.780 43.369", "Ti -4.127 -4.504 42.767", "Si -9.357 -3.813 43.352", "Ti -1.945 -0.217 36.853", "Si -7.708 -2.027 36.468", "Ti -7.048 -4.778 44.050", "Ti -3.245 -3.266 45.381", "Ti -7.099 -6.269 46.092", "Ti -10.037 -6.040 44.738", "Ti -5.265 -7.104 43.707", "Ti -7.967 -1.995 44.687", "Ti -5.052 -0.915 45.738", "Si -8.615 -4.232 46.104", "Si -7.943 -7.121 43.739", "Si -4.775 -5.297 45.359", "Si -2.352 -0.915 45.738", "Si -5.540 -2.733 44.109", "Ti -6.177 -3.502 46.712", "Ti -3.204 -0.066 48.112", "Ti -3.201 -4.760 47.406", "Ti -3.249 -6.252 49.436", "Ti -3.257 -1.567 50.138", "Ti -6.177 -1.327 48.790", "Ti -1.412 -2.411 47.751", "Ti -6.168 -6.483 50.765", "Ti -7.968 -5.000 48.722", "Ti -5.061 -3.911 49.795", "Ti -4.130 -7.517 46.783", "Si -8.611 -7.218 50.159", "Si -4.097 -2.416 47.760", "Si -0.926 -0.597 49.405", "Si -9.385 -6.795 47.373", "Si -2.343 -3.908 49.772", "Si -5.530 -5.725 48.144", "Ti -3.197 -3.067 52.125", "Ti -7.042 -0.075 51.419", "Ti -7.083 -1.555 53.446", "Ti -3.233 -4.564 54.147", "Ti -6.163 -4.317 52.818", "Ti -9.083 -5.424 51.832", "Ti -4.117 -0.304 52.753", "Ti -5.032 -6.909 53.796", "Ti -7.941 -2.830 50.830", "Si -4.757 -2.530 54.186", "Si -4.082 -5.433 51.849", "Si -8.607 -3.589 53.407", "Si -5.518 -2.109 51.457", "Si -10.039 -6.909 53.796", "Si -1.673 -1.033 52.164"], "doped": ["Si -7.370 -7.690 7.709", "Si -7.718 -5.765 8.995", "Si -1.942 -1.912 10.355", "Si -5.767 -7.685 11.716", "Si -7.694 -3.833 13.077", "Si -7.706 -1.907 14.439", "Si -5.784 -5.754 15.801", "Si -5.793 -3.828 17.163", "Si -11.220 -7.690 7.709", "Si -3.869 -5.765 8.995", "Si -5.792 -1.912 10.355", "Si -9.616 -7.685 11.716", "Si -3.845 -3.833 13.077", "Si -3.856 -1.907 14.439", "Si -9.633 -5.754 15.801", "Si -9.643 -3.828 17.163", "Si -3.521 -3.840 7.710", "Si -3.868 -1.915 8.995", "Si -9.642 -5.761 10.355", "Si -9.616 -3.836 11.716", "Si -7.694 -7.683 13.077", "Si -7.706 -5.757 14.439", "Si -1.934 -1.904 15.801", "Si -5.793 -7.678 17.162", "Si -7.371 -3.841 7.709", "Si -7.718 -1.916 8.995", "Si -5.792 -5.761 10.356", "Si -5.766 -3.836 11.716", "Si -11.544 -7.682 13.077", "Si -3.856 -5.757 14.439", "Si -5.784 -1.905 15.801", "Si -9.643 -7.678 17.162", "H -5.897 -7.689 7.506", "H -7.937 -7.690 6.337", "H -9.746 -7.690 7.507", "H -4.087 -7.690 6.336", "H -4.086 -3.840 6.336", "H -2.047 -3.840 7.509", "H -7.940 -3.840 6.337", "H -5.898 -3.841 7.503", "Si -11.570 -7.675 18.524", "Si -3.880 -5.750 19.886", "Si -5.807 -1.895 21.249", "Si -9.666 -7.670 22.613", "Si -3.896 -3.819 23.970", "Si -3.904 -1.895 25.333", "Si -9.678 -5.731 26.696", "Si -9.689 -3.812 28.070", "Si -3.919 0.033 29.414", "Si -7.721 -7.675 18.524", "Si -7.730 -5.750 19.886", "Si -1.958 -1.896 21.249", "Si -5.816 -7.670 22.612", "Si -7.743 -3.817 23.969", "Si -7.753 -1.895 25.334", "Si -5.833 -5.735 26.700", "Si -5.842 -3.809 28.066", "Si -11.617 -7.655 29.398", "Si -7.721 -3.825 18.525", "Si -7.730 -1.899 19.887", "Si -5.808 -5.747 21.248", "Si -5.816 -3.821 22.607", "Si -11.594 -7.666 23.976", "Si -3.904 -5.739 25.337", "Si -5.832 -1.890 26.696", "Si -9.686 -7.658 28.048", "Si -3.921 -3.809 29.433", "Si -3.871 -3.825 18.525", "Si -3.880 -1.899 19.886", "Si -9.657 -5.747 21.249", "Si -9.667 -3.821 22.609", "Si -7.744 -7.667 23.975", "Si -7.752 -5.737 25.333", "Si -1.983 -1.895 26.695", "Si -5.844 -7.668 28.049", "Si -7.767 -3.806 29.436", "Si -7.773 -5.750 30.779", "Si -1.991 -1.866 32.134", "Si -5.896 -7.653 33.530", "Si -7.836 -3.909 34.866", "Si -5.844 -5.039 37.184", "Si -3.941 -5.749 30.776", "Si -5.860 -1.899 32.165", "Si -9.708 -7.652 33.505", "Si -3.884 -3.751 34.760", "Si -3.853 -1.942 36.248", "Si -3.931 -1.879 30.794", "Si -9.712 -5.739 32.116", "Si -9.681 -3.805 33.431", "Si -7.815 -7.599 34.926", "Si -8.020 -5.624 36.520", "Si -1.555 -2.688 38.133", "Si -7.766 -1.856 30.777", "Si -5.858 -5.724 32.158", "Si -5.880 -3.819 33.532", "Si -11.649 -7.621 34.848", "Si -3.788 -5.594 36.182", "Si -5.817 -2.732 37.565", "Y -5.950 0.002 37.073", "Ti -9.904 -5.100 38.660", "Si -4.409 -6.497 38.417", "Ti -6.906 -1.748 39.810", "Ti -7.010 -6.441 39.033", "Ti -3.205 -0.234 41.372", "Ti -7.040 -3.230 42.028", "Ti -2.228 -3.079 40.792", "Ti -5.158 -4.206 39.629", "Ti -6.092 -0.525 42.621", "Ti -3.965 -6.664 40.875", "Ti -8.814 -5.628 41.706", "Ti -3.869 -1.652 38.841", "Si -0.846 -1.213 42.028", "Si -7.767 -4.140 39.743", "Si -4.699 -2.324 41.274", "Si -1.572 -0.733 39.501", "Si -6.181 -5.573 41.591", "Si -9.242 -7.417 39.990", "Ti -3.156 -1.791 43.356", "Ti -4.093 -4.522 42.745", "Si -9.333 -3.827 43.359", "Ti -2.015 -0.190 36.771", "Si -7.839 -2.055 36.287", "Ti -7.017 -4.789 44.046", "Ti -3.219 -3.269 45.383", "Ti -7.073 -6.274 46.087", "Ti -9.999 -6.049 44.743", "Ti -5.228 -7.111 43.691", "Ti -7.936 -1.999 44.682", "Ti -5.023 -0.924 45.738", "Si -8.589 -4.235 46.099", "Si -7.910 -7.143 43.737", "Si -4.744 -5.305 45.346", "Si -2.325 -0.918 45.725", "Si -5.502 -2.743 44.103", "Ti -6.150 -3.511 46.702", "Ti -3.186 -0.072 48.108", "Ti -3.180 -4.767 47.401", "Ti -3.235 -6.255 49.434", "Ti -3.248 -1.570 50.136", "Ti -6.164 -1.333 48.787", "Ti -1.391 -2.416 47.748", "Ti -6.159 -6.487 50.762", "Ti -7.952 -5.003 48.722", "Ti -5.051 -3.913 49.793", "Ti -4.109 -7.521 46.780", "Si -8.600 -7.221 50.156", "Si -4.079 -2.424 47.761", "Si -0.914 -0.600 49.402", "Si -9.364 -6.802 47.372", "Si -2.332 -3.910 49.771", "Si -5.512 -5.730 48.143", "Ti -3.197 -3.067 52.125", "Ti -7.036 -0.076 51.417", "Ti -7.083 -1.555 53.446", "Ti -3.233 -4.564 54.147", "Ti -6.163 -4.317 52.818", "Ti -9.077 -5.426 51.831", "Ti -4.117 -0.304 52.753", "Ti -5.032 -6.909 53.796", "Ti -7.936 -2.829 50.831", "Si -4.757 -2.530 54.186", "Si -4.078 -5.435 51.849", "Si -8.607 -3.589 53.407", "Si -5.513 -2.110 51.455", "Si -10.039 -6.909 53.796", "Si -1.673 -1.033 52.164"]}, "notes_on_the_results": {"warnings": ["In r²SCAN the fit leaves Ti₅Si₃ under a mean pressure of 4.1 GPa, which can move a misfitting dopant's energy there by tenths of an eV from a relaxed film's."]}, "run_times": ["r²SCAN relaxation in our DFT code, 23 runs (166 to 167 atoms): 257 to 623 s each on 16 vCPUs (AMD EPYC).", "search of the dopant's sites with the learned potential PET-MAD (166 atoms): 858 s on 16 vCPUs (AMD EPYC).", "r²SCAN single point in our DFT code, 17 runs (2 to 167 atoms): 3 to 666 s each on 16 vCPUs (AMD EPYC).", "HSE06 single point in our DFT code, 3 runs (166 atoms): 496 to 821 s each on 60 vCPUs (AMD EPYC, Intel Xeon).", "HSE06 single point in our DFT code, 3 runs (166 atoms): 430 to 463 s each on 32 vCPUs (AMD EPYC).", "r²SCAN relaxation in our DFT code (498 atoms): 756 s on 32 vCPUs (AMD EPYC).", "run in our DFT code that needed a larger machine, 2 runs (498 atoms): 809 to 977 s each on 32 vCPUs (AMD EPYC).", "r²SCAN relaxation in our DFT code, 2 runs (498 atoms): 542 to 567 s each on 60 vCPUs (AMD EPYC, Intel Xeon).", "r²SCAN single point in our DFT code, 3 runs (498 atoms): 583 to 1,167 s each on 60 vCPUs (Intel Xeon).", "r²SCAN band edges of a bulk crystal in our DFT code, 2 runs (2 atoms): 5 s each on 16 vCPUs (AMD EPYC).", "HSE06 band edges of a bulk crystal in our DFT code (2 atoms): 7 s on 16 vCPUs (AMD EPYC)."]}